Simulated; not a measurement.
{"formula": "LuY7O12", "space_group": "I2_12_12_1", "property": "Pockels effect", "method": {"name": "r²SCAN perturbation theory for χ⁽²⁾, the Raman tensors, the Born charges and the vibrations at Γ, in a clamped cell at 0 K and at low optical frequency", "program": "The DFT code, with our own scripts for combining those by Veithen, Gonze and Ghosez's formula", "known_error": "In our tests on ten bulk crystals with gaps over 1.5 eV in r²SCAN, a main entry was typically 16% from the measured one and 0.6 to 1.3 times it, but three or four times off against films of AlN and GaN, and other entries were rougher."}, "notes": ["r is in Voigt's notation, with x, y and z along a, b and c. Symmetry gives the entries that aren't listed, and all change sign in the inverted crystal.", "Each largest value is over all polarisations of the light and directions of the field. The field's sense, which isn't given, is the one that makes r positive, and its parts' signs follow that.", "A field E changes the refractive index n by −n³rE/2.", "A direction in square brackets is a lattice vector's.", "The remaining notes are on the crystal's structure and ground state.", "The gap in r²SCAN is typically 20 to 30% too narrow, by our tests."], "structure": {"cell": {"a": 10.577, "b": 10.575, "c": 10.584}, "sites": [["Lu", "4a", 0.033, 0, 0.25], ["Y", "4a", 0.5325, 0, 0.25], ["Y", "4b", 0.25, 0.0313, 0], ["Y", "4b", 0.25, 0.5325, 0], ["Y", "4c", 0, 0.25, 0.4664], ["Y", "4c", 0, 0.25, 0.9685], ["Y", "8d", 0.2485, 0.2502, 0.2491], ["O", "8d", 0.1069, 0.1487, 0.1215], ["O", "8d", 0.1101, 0.3478, 0.6199], ["O", "8d", 0.1181, 0.3929, 0.3466], ["O", "8d", 0.1205, 0.1093, 0.8487], ["O", "8d", 0.1512, 0.1199, 0.3894], ["O", "8d", 0.1518, 0.3796, 0.8912]], "relaxed_in": "r²SCAN", "starting_structure": "a guess, made by putting other elements into another crystal's structure, and relaxing or resizing it with learned potentials"}, "values": {"largest_r_pm_per_V": 0.15, "largest_n3r_pm_per_V": 1.12, "largest_n3r_over_the_permittivity_along_the_field_pm_per_V": 0.09, "of_the_largest_r": {"light_polarised": "along [101]", "field": "along b", "electrons_part_pm_per_V": 0.04, "ions_part_pm_per_V": 0.11, "clamped_permittivity_along_the_field": 12.8, "vibrations_that_give_most": [{"frequency_cm-1": 362, "part_pm_per_V": -0.09, "kinetic_energy": "89% on O and 10% on Y"}, {"frequency_cm-1": 377, "part_pm_per_V": 0.08, "kinetic_energy": "94% on O"}, {"frequency_cm-1": 293, "part_pm_per_V": 0.06, "kinetic_energy": "55% on Y and 44% on O"}]}, "r_pm_per_V": {"r52": -0.15, "r63": -0.09, "r41": -0.07}, "electrons_parts_pm_per_V": {"r52": -0.04, "r63": -0.04, "r41": -0.04}, "ions_parts_pm_per_V": {"r52": -0.11, "r63": -0.05, "r41": -0.03}, "refractive_indices_for_light_polarised": {"along a": 1.94, "along b": 1.941, "along c": 1.939}}, "ground_state": {"method": "r²SCAN", "program": "dft", "energy_above_hull_meV_per_atom": 1, "magnetic_order": "none"}, "notes_on_the_results": {"notes": ["The electrons' response keeps r²SCAN's own gap, which is about 4.6 eV on its k-mesh, though a mesh can miss the band edges. The cell is clamped, as above its acoustic resonances, so the part that a piezoelectric strain adds is left out.", "The product n³r is largest for about the same light and field as r.", "The ratio of n³r to the clamped permittivity along the field is largest for about the same light and field as r."]}, "run_times": {"this_property": ["r²SCAN DFPT Raman tensors and χ⁽²⁾ with their ground state (40 atoms, 2×2×2 k-mesh, further k-points of its own for the field's response): 92 s on 16 vCPUs (AMD EPYC).", "r²SCAN DFPT Γ-point phonons, permittivity and Born charges with their ground state (40 atoms, 3×3×3 k-mesh, further k-points of its own for the field's response): 5.7 min on 16 vCPUs (AMD EPYC).", "Together these used 1.9 vCPU-hours."]}}